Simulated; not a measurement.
{"formula": "BaCoRuAs2", "space_group": "I-4m2", "property": "Mössbauer parameters", "of": {"nucleus": "99Ru"}, "method": {"name": "r²SCAN", "program": "dft", "known_error": "In our tests its isomer shifts missed 11 measured ones by 0.06 mm/s on average, of a range of 1.9."}, "notes": ["The parameters are for atoms at rest. Velocities are for the γ ray of 89.4 keV. The coupling is eQVzz, for the excited level's tabulated quadrupole moment Q of +231 mb (Stone, IAEA, INDC(NDS)-0833, 2021).", "The isomer shift is against Ru metal, from the density at the nucleus by a straight line that is fitted to the measured shifts of 11 sites. Four of those are complex ions, which we calculated in salts of our own choice. We haven't compared this nucleus's calculated couplings with measured ones.", "The remaining notes are on the crystal's structure and ground state.", "r²SCAN puts the magnetic metals Cr, Fe and Co too low in energy beside many of their compounds, so one that has been made can seem unstable, most of all where that element is among its competing phases."], "structure": {"cell": {"a": 3.985, "c": 12.912}, "sites": [["Ba", "2a", 0, 0, 0], ["Co", "2c", 0, 0.5, 0.25], ["Ru", "2d", 0, 0.5, 0.75], ["As", "4e", 0, 0, 0.3494]], "relaxed_in": "r²SCAN", "starting_structure": "a calculated one, made by putting other elements into a structure from the Materials Project or the Crystallography Open Database and relaxing it with the learned potential PET-OMat"}, "values": {"sites": {"Ru": {"isomer_shift_mm_per_s": -0.41, "quadrupole_coupling_mm_per_s": 0.11, "Vzz_1e21_V_per_m2": 1.37, "asymmetry": 0, "Vzz_axis": "along c"}}}, "ground_state": {"method": "r²SCAN", "program": "dft", "energy_above_hull_meV_per_atom": 13, "magnetic_order": "none"}, "notes_on_the_results": {"notes": ["By Löwdin's projections, Ru's d orbitals hold 7.48 electrons, and dxy + dx²−y² − (dxz + dyz)/2 − dz² is −0.21, with z along the axis of Vzz. These counts move charge from anions to cations, so they compare only between sites with like neighbours, and to about 0.03 electron. A positive imbalance makes Vzz more positive, but uneven p orbitals, which aren't counted, often outweigh it."]}, "run_times": {"this_property": ["r²SCAN single point with electric field gradients, 2 runs (5 atoms): 35 s (1,944 k-points) and 64 s (3,969 k-points) on 4 vCPUs (AMD EPYC).", "r²SCAN single point (5 atoms, 972 k-points): 29 s on 4 vCPUs (AMD EPYC).", "Together these used 8.5 vCPU-minutes."]}}